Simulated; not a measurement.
{"formula": "Pb2In2Si2O9", "space_group": "Pna2_1", "property": "spin–orbit splittings at the band edges", "method": {"name": "r²SCAN with spin–orbit coupling", "program": "dft", "known_error": "In our tests on 11 semiconductors with no atom heavier than tellurium, r²SCAN's split-off energies were typically 5% under the measured ones (in Carrier and Wei, arXiv:cond-mat/0403409), while its gaps are usually too narrow, and its spin splittings have had only one test against measurement (Sakano et al., arXiv:1205.3005)."}, "notes": ["The bands, and so the gap, were made self-consistent with spin–orbit coupling, with no atom moved.", "The remaining notes are on the crystal's structure and ground state.", "The gap in r²SCAN is typically 20 to 30% too narrow, by our tests.", "With spin–orbit coupling a gap in r²SCAN is usually too narrow, so it needn't be nearer the real one than the gap without."], "caution": "The crystal's structure or ground state is in some doubt; see the notes after the results.", "values": {"r²SCAN_gap_without_the_coupling_eV": 3.79, "r²SCAN_gap_with_the_coupling_eV": 3.59, "valence_top_at": "Γ", "conduction_bottom_at": "Γ", "valence_spin_splitting_meV": 0, "valence_spin_splitting_coefficient_α_eV_Å": "under 0.05", "conduction_spin_splitting_meV": 0, "conduction_spin_splitting_coefficient_α_eV_Å": 0.08}, "structure": {"cell": {"a": 10.55, "b": 11.437, "c": 7.131}, "sites": [["Pb", "4a", 0.047, 0.0653, 0], ["Pb", "4a", 0.049, 0.5494, 0.5045], ["In", "4a", 0.0007, 0.7511, 0.9361], ["In", "4a", 0.2494, 0.089, 0.4531], ["Si", "4a", 0.2447, 0.3295, 0.1425], ["Si", "4a", 0.2486, 0.3399, 0.7157], ["O", "4a", 0.0668, 0.0955, 0.5606], ["O", "4a", 0.0681, 0.5889, 0.8374], ["O", "4a", 0.1067, 0.8431, 0.7051], ["O", "4a", 0.1092, 0.3647, 0.6243], ["O", "4a", 0.1733, 0.7438, 0.0959], ["O", "4a", 0.1691, 0.2296, 0.261], ["O", "4a", 0.1725, 0.456, 0.1436], ["O", "4a", 0.1769, 0.9646, 0.2386], ["O", "4a", 0.2355, 0.2818, 0.9251]], "relaxed_in": "r²SCAN", "starting_structure": "a measured one from the Crystallography Open Database"}, "ground_state": {"method": "r²SCAN", "program": "dft", "energy_above_hull_meV_per_atom": 0, "magnetic_order": "none"}, "notes_on_the_results": {"notes": ["Without the coupling, neither edge is a threefold level that lies clear of the other bands, so no split-off energy is given.", "Spins at the valence edge: the band's two branches lie within 1 meV of each other. Near Γ they have no splitting that is linear in k, or one with a coefficient under 0.05 eV Å. The fit gives about 0.010, which is too small to be resolved here.", "Spins at the conduction edge: the band's two branches lie within 1 meV of each other. Near Γ they part by 2αk, with a linear coefficient α of 0.08 eV Å across [0 0 1] and next to nothing along it. The spins turn the opposite way to k as k goes round the point, in Dresselhaus's pattern. Their component along any one axis makes up at most 57% of their squared length, with each direction of k weighted by its splitting squared. Rashba's pattern makes up 1% of the spins' squared length, with the same weights.", "The remaining notes are on the crystal's structure and ground state.", "The ground state's band edges weren't searched for again with spin–orbit coupling, so its gap with that may be too wide."]}, "run_times": {"this_property": ["r²SCAN+SOC single point with band energies (60 atoms, 12 k-points, with a search for the band edges over many further k-points): 9.2 min on 16 vCPUs (AMD EPYC)."]}}